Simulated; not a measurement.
{"formula": "MnFeAl4", "space_group": "P4/mmm", "property": "phonon-limited electrical resistivity", "method": {"name": "An attempt at harmonic phonons and their coupling to each spin's electrons by linear response in PBEsol, without spin–orbit coupling, and then at the Boltzmann equation with the spins held as they came out, whose result our own script scales to the converged plasma energies", "program": "dft"}, "notes": ["Magnons and disorder of the spins are left out. They add to the resistivity and mix the two spins' currents, the more so the nearer the ordering temperature is, which isn't calculated here.", "These numbers are for spins that are held in order, which can itself make directions differ. If the real crystal orders only below 300 K, or not at all, then at 300 K its current isn't polarised, and any disordered moments may scatter more than the phonons do.", "It's in PBEsol since we don't run r²SCAN's linear response on magnets.", "The remaining notes are on the crystal's structure and ground state.", "r²SCAN puts the magnetic metals Cr, Fe and Co too low in energy beside many of their compounds, so one that has been made can seem unstable, most of all where that element is among its competing phases.", "r²SCAN can give a metal moments that are too large, or that the real one lacks, and can choose the wrong order."], "caution": "Some of these results are doubtful; see the notes after them.", "structure": {"cell": {"a": 3.03, "c": 8.708}, "sites": [["Mn", "1a", 0, 0, 0], ["Fe", "1d", 0.5, 0.5, 0.5], ["Al", "2g", 0, 0, 0.3519], ["Al", "2h", 0.5, 0.5, 0.1649]], "relaxed_in": "r²SCAN", "starting_structure": "a calculated one from the Open Quantum Materials Database"}, "values": {"resistivity_300K_microohm_cm": null}, "ground_state": {"method": "r²SCAN", "program": "dft", "energy_above_hull_meV_per_atom": 35, "magnetic_order": "antiferromagnetic"}, "notes_on_the_results": {"notes": ["No value is given. PBEsol loses or turns 68% of its moments, so the response would be of another state than the ground state's. Either state may be the real one.", "The run's numbers follow all the same. They may be far off.", "The DFT code relaxed the crystal again in PBEsol, starting from the ground state's magnetic order, where its volume is 4.5% smaller. The moments within its atoms' spheres are 73% below the ground state's. Linear response gave its harmonic phonons and their coupling to each spin's electrons, on a mesh that stands for a supercell 13 Å wide.", "With the spins held as they came out, the Boltzmann equation gives a perfect crystal 244 μΩ cm from phonons at 300 K, as the inverse of its mean conductivity. It is 215 in the plane of a and b, and 331 along c. The mean free path, weighted by the current, is 2.10 nm. That is so short that a real crystal's resistivity would begin to saturate.", "Carriers, in PBEsol: those of each spin have a plasma energy of 1.23 eV and 0.15 states per eV per atom, with λ = 0.72 and λ_tr = 0.82. λ_tr counts each collision by how much it turns the current.", "The two spins conduct alike along every direction, so the current isn't polarised.", "By Drude's formula, the resistivity is scaled from the plasma energies on the Fermi surface's mesh to the converged ones. On half as many points along each axis of that mesh, it differs by up to 9%. For any spin that carries much of the current, the full mesh's density of states is within 3% of the converged one. The phonons' own mesh wasn't refined. The phonons were calculated directly at none of the wavevectors that would double the magnetic cell, so an instability there could be missed."], "on_the_method": {"known_error": "It leaves out magnons and disorder of the spins, and in our tests it gave 0.24 to 0.79 times the measured resistivities of seven magnets that are ordered at 300 K, and Fe's current a polarisation of 21%, against 77% measured in a film (arXiv:2412.20531). Those runs had passed the checks that this one failed."}}, "run_times": {"this_property": ["PBEsol single point, 2 runs (24 atoms, spin-polarised): 11 s (32 k-points) and 54 s (288 k-points) on 4 vCPUs (Intel Xeon 6975P-C).", "PBEsol relaxation (24 atoms, 144 k-points, spin-polarised, 7 steps): 12 s on 16 vCPUs (AMD EPYC).", "PBEsol DFPT electron–phonon coupling with its ground state and Boltzmann resistivity (24 atoms, 243 k-points, 9-point q-mesh, 4,608-point fine k- and q-mesh, spin-polarised): 89 min on 60 vCPUs (Intel Xeon).", "Together these used 89 vCPU-hours."]}}